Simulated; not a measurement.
{"formula": "CaGa2O4", "space_group": "Pna2_1", "property": "the electronic and static permittivities, Born charges and optical vibrations at Γ", "method": {"name": "the dielectric response, starting from the crystal as relaxed in r²SCAN+D4", "program": "our DFT code", "run_in": "r²SCAN+D4", "as_run": ["Our DFT code calculated the response to a field by perturbation theory in r²SCAN, and the vibrations at Γ from displacements in r²SCAN+D4, for the relaxed crystal."], "by_quantity": ["birefringence: r²SCAN, of the electrons alone, at long wavelengths; in size", "electronic permittivity: r²SCAN", "refractive index: r²SCAN, of the electrons alone, at long wavelengths"], "in_general": "Perturbation theory gives the electronic permittivity and, except in most magnets, the Born charges. Where it can't take the ground state's functional, another stands in. Harmonic vibrations give the ions' part. Against measurements, r²SCAN's electronic permittivity was typically 5% off (HSE06's 2%), at worst 31% high or 66% low, and the top frequency 3%. Across 120 crystals, r²SCAN's static permittivity was typically 4% off below 20, and 21% above. Our DFT code gives the electrons' response and force constants. A repeat uses VASP. Our own scripts take slopes where runs give only forces or Berry phases, impose symmetry and sum rules, find the modes, and apply Gonze and Lee's formulas."}, "notes": ["Our DFT code calculated the response to a field by perturbation theory in r²SCAN, and the vibrations at Γ from displacements in r²SCAN+D4, for the relaxed crystal."], "structure": {"cell": {"a": 10.306, "b": 7.681, "c": 9.099}, "sites": [["Ca", "4a", 0.1148, 0.0008, 0], ["Ca", "4a", 0.1789, 0.492, 0.0489], ["Ga", "4a", 0.0936, 0.6864, 0.6729], ["Ga", "4a", 0.1173, 0.2834, 0.6744], ["Ga", "4a", 0.1283, 0.6917, 0.3459], ["Ga", "4a", 0.152, 0.2386, 0.3469], ["O", "4a", 0.0315, 0.4762, 0.6089], ["O", "4a", 0.0433, 0.2413, 0.8553], ["O", "4a", 0.047, 0.1703, 0.1957], ["O", "4a", 0.0928, 0.1319, 0.5174], ["O", "4a", 0.1784, 0.6593, 0.8466], ["O", "4a", 0.1972, 0.4702, 0.3193], ["O", "4a", 0.2062, 0.7447, 0.5235], ["O", "4a", 0.2029, 0.796, 0.1802]], "relaxed_in": "r²SCAN+D4", "starting_structure": "a measured one from the Crystallography Open Database"}, "values": {"electronic_permittivity": "3.3 (in r²SCAN)", "static_permittivity": 11.6, "refractive_index": "1.816 (in r²SCAN)", "birefringence": "0.043 (in r²SCAN)", "lowest_optical_vibration_at_Γ_in_cm⁻¹": 58, "highest_vibration_at_Γ_without_the_longitudinal_shift_in_cm⁻¹": 770, "highest_vibration_at_Γ_with_the_longitudinal_shift_in_cm⁻¹": 797}, "notes_on_the_results": {"notes": ["Electronic permittivity ε∞, with the ions held: 3.34 along a, 3.20 along b and 3.36 along c, with a mean of 3.30. Well below the gap and above the vibrations, the mean gives a refractive index of 1.816, and the birefringence is 0.043.", "Born charges in e, as means over directions, with their range over an element's sites: Ca +2.39 to +2.49, Ga +2.64 to +2.78, O −1.99 to −1.93.", "Static permittivity, with the ions free and the cell held: 10.7 along a, 12.7 along b and 11.4 along c, with a mean of 11.6. Of the 8.33 that the ions add to the mean, 1.16 comes from the vibration at 100 cm⁻¹ (kinetic energy 35% Ca, 34% O and 31% Ga). The lowest vibration that adds 0.1 or more is at 58 cm⁻¹ (55% Ga, 29% O and 16% Ca), and adds 0.26. The polar vibrations' mean frequency, weighted by what each adds and taken over inverse squares, is 135 cm⁻¹.", "Optical vibrations at Γ, without the longitudinal shift, run from 58 to 770 cm⁻¹, and number 165. The lowest one's kinetic energy is 55% Ga, 29% O and 16% Ca, and the highest one's 92% O. With the field that a long polar wave brings, the highest frequency in any direction is 797 cm⁻¹."]}, "run_times": {"this_calculation": ["Our DFT code, r²SCAN+D4 finite-difference Γ-point phonons with their ground state (56 atoms, 3×3×3 k-mesh): 82 min on 16 vCPUs (Intel Xeon).", "Our DFT code, r²SCAN DFPT permittivity and Born charges with their ground state (56 atoms, 3×3×3 k-mesh, further k-points of its own for the field's response): 54 s on 16 vCPUs (AMD EPYC).", "Together these used 22 vCPU-hours."]}}